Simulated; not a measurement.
{"formula": "CrO(PO4)", "space_group": "Cc", "property": "altermagnetism and spin splitting", "method": {"name": "r²SCAN+U (U = 1 eV on Cr)", "program": "dft", "known_error": "Its classing of a given order agreed with a second analysis for all 137 antiferromagnets in our tests, so it is as sure as the calculated order and structure."}, "notes": ["These values belong to the calculated collinear order, which may well not be the real one, and another order would have others.", "In the calculated order, spins are opposed in all of the Cr–Cr pairs at 3.95 Å and in none at 4.70 Å. The real crystal's pattern can be another.", "The remaining notes are on the crystal's structure and ground state.", "In our tests on oxides, the gap in r²SCAN with a U missed measured ones by 0.5 eV on average, and was about as often too wide as too narrow.", "r²SCAN+U can choose the wrong magnetic order, or give one to a crystal that really has none."], "caution": "The crystal's structure or ground state is in some doubt; see the notes after the results.", "structure": {"cell": {"a": 7.198, "b": 6.843, "c": 7.162, "beta": 113.54}, "sites": [["Cr", "4a", 0, 0.2228, 0], ["P", "4a", 0.1995, 0.3777, 0.7025], ["O", "4a", 0.0485, 0.5098, 0.5384], ["O", "4a", 0.0826, 0.2379, 0.7847], ["O", "4a", 0.1827, 0.1407, 0.1811], ["O", "4a", 0.3041, 0.2394, 0.6044], ["O", "4a", 0.3577, 0.4958, 0.8725]], "relaxed_in": "r²SCAN+U (U = 1 eV on Cr)", "starting_structure": "a calculated one from the Open Quantum Materials Database"}, "values": {"is_altermagnet": false, "largest_spin_moment_within_a_sphere_μB": 0.83, "best_other_order_less_best_altermagnet_meV_per_magnetic_atom": -3.9}, "ground_state": {"method": "r²SCAN+U", "program": "dft", "energy_above_hull_meV_per_atom": 32, "magnetic_order": "antiferromagnetic"}, "notes_on_the_results": {"notes": ["It isn't an altermagnet, since a translation takes one spin's atoms to the other's, which makes the two spins' bands the same at every k-point. Of the orders that were searched, the best altermagnet lies 3.9 meV per Cr higher. That compares the best order of each sort on the structure and k-points of the search's rougher runs, and so leaves out what each gains by relaxing.", "The remaining notes are on the crystal's structure and ground state.", "Another structure of this formula, one from the Materials Project in space group P4/n, lies 5 meV per atom below the crystal."]}}